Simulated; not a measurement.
{"formula": "Mn3Fe(PO4)4", "space_group": "Pm", "property": "band gap", "method": {"name": "HSE06, without phonons or spin–orbit coupling", "program": "dft", "known_error": "In our tests on 44 magnetic insulators of 3d metals, HSE06 missed the measured gap, mostly an edge of absorption, by 0.7 eV on average, and was usually too wide."}, "notes": ["The least direct gap is taken within one spin.", "Excitations within a partly filled d shell can absorb light far below this gap.", "Coordinates of k are in the reciprocal axes of the conventional cell.", "The remaining notes are on the crystal's structure and ground state.", "r²SCAN+U can choose the wrong magnetic order, or give one to a crystal that really has none."], "caution": "The crystal's structure or ground state is in some doubt; see the notes after the results.", "structure": {"cell": {"a": 4.802, "b": 5.904, "c": 9.708, "beta": 90.39}, "sites": [["Mn", "1a", 0, 0, 0], ["Mn", "1a", 0.3394, 0, 0.4976], ["Mn", "1b", 0.498, 0.5, 0.9293], ["Fe", "1b", 0.859, 0.5, 0.4364], ["P", "1a", 0.5169, 0, 0.8113], ["P", "1a", 0.8141, 0, 0.3116], ["P", "1b", 0.023, 0.5, 0.1168], ["P", "1b", 0.3145, 0.5, 0.6214], ["O", "1a", 0.1303, 0, 0.3362], ["O", "1a", 0.2027, 0, 0.8361], ["O", "1a", 0.5646, 0, 0.6556], ["O", "1a", 0.7671, 0, 0.1558], ["O", "1b", 0.0745, 0.5, 0.2711], ["O", "1b", 0.2557, 0.5, 0.7755], ["O", "1b", 0.6242, 0.5, 0.5967], ["O", "1b", 0.7079, 0.5, 0.0912], ["O", "2c", 0.1678, 0.2964, 0.0462], ["O", "2c", 0.1628, 0.2987, 0.548], ["O", "2c", 0.6649, 0.2034, 0.8805], ["O", "2c", 0.6707, 0.2046, 0.3821]], "relaxed_in": "r²SCAN+U (U = 1.7 eV on Mn and 2.5 eV on Fe)", "starting_structure": "a calculated one from the Alexandria database"}, "values": {"band_gap_eV": 2.76, "gap_type": "indirect, but nearly direct", "valence_top_at": "zone-boundary point k = (0.5, 0, 0)", "conduction_bottom_at": "zone-boundary point k = (0.5, 0, −0.5)", "least_direct_gap_eV": 2.78, "least_direct_gap_at": "zone-boundary point k = (0.5, 0, 0)", "sizes_of_the_largest_moments_within_atomic_spheres_μB": {"Fe": 4.01, "Mn": 3.29}}, "ground_state": {"method": "r²SCAN+U", "program": "dft", "energy_above_hull_meV_per_atom": 14, "band_gap_eV": 1.36, "magnetic_order": "ferrimagnetic", "kind_of_order_is_decided_in_this_method": false}, "notes_on_the_results": {"notes": ["Both edges belong to the minority spin.", "The remaining notes are on the crystal's structure and ground state.", "The magnetic order is undecided, since the lowest states are too close to rank with confidence."]}, "run_times": {"this_property": ["HSE06 single point with band energies (24 atoms, 30 k-points, bands at 6 k-points, spin-polarised): 83 s on 16 vCPUs (AMD EPYC)."]}}